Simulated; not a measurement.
{"formula": "BiCuPtS3", "space_group": "P2_12_12_1", "property": "point defect", "of": {"defect": "Mg on Cu's site"}, "method": {"name": "HSE06 supercell at one k-point, with the atoms held where r²SCAN left them after a search in PBEsol, and corrected for its size", "program": "VASP 6.6.1, with our DFT code for the band gap and the permittivities, and pydefect 0.10.1 for the correction", "known_error": "Twenty donors' levels were 0.13 eV from measured ones on average, but the eight deeper than 0.1 eV were 0.3 off and the worst 1.2."}, "notes": ["Charges from +1 to −1 were calculated, in a supercell of 96 atoms whose images lie 12.6 Å apart. There, at one mean-value k-point, away from Γ, VASP relaxed ten defect structures with PBEsol, and then, with r²SCAN, the best at each charge that the defect held. A relaxation stops, often at its first step in the second functional, once it is predicted to gain under 4 meV more in the first or 8 meV in the second, and that gain is counted. One that runs out of steps may have up to 50 meV left. The size correction (after Kumagai and Oba) uses a static permittivity of 26 to 30 by axis.", "Only the nearest neighbours are listed, so longer bonds may be left out.", "A shallow level's depth isn't the hybrid's own, since the model takes its mass and permittivity from the study in r²SCAN.", "The remaining notes are on the crystal's structure and ground state.", "The ground state's band edges weren't searched for again with spin–orbit coupling, so its gap with that may be too wide. The ground state's two gaps alone don't show whether spin–orbit coupling has inverted the bands.", "r²SCAN puts Cu's and Ag's filled d levels too high, so such a compound's gap is typically 0.6 to 1.1 eV too narrow, and can close.", "With spin–orbit coupling a gap in r²SCAN is usually too narrow, unless the bands are inverted, so it needn't be nearer the real one than the gap without."], "caution": "Some of these results are doubtful; see the notes after them.", "values": {"host_band_gap_eV": 1.28, "stable_charges": [1, 0], "further_charges_may_be_stable": true, "transition_levels": [{"charges": "+1/0", "above_valence_band_eV": 1.28, "below_conduction_band_eV": 0.0, "kind": "shallow donor"}]}, "structure": {"cell": {"a": 4.951, "b": 7.755, "c": 12.642}, "sites": [["Bi", "4a", 0.0901, 0.1191, 0.1307], ["Cu", "4a", 0.0226, 0.119, 0.4389], ["Pt", "4a", 0.0049, 0.6324, 0.7496], ["S", "4a", 0.2342, 0.6357, 0.9127], ["S", "4a", 0.2392, 0.1266, 0.9109], ["S", "4a", 0.2379, 0.3809, 0.704]], "relaxed_in": "r²SCAN", "starting_structure": "a calculated one from the Materials Project"}, "ground_state": {"method": "r²SCAN", "program": "our DFT code", "energy_above_hull_meV_per_atom": 0, "magnetic_order": "none"}, "notes_on_the_results": {"notes": ["VASP then ran HSE06 on two of the defect's structures and on the perfect cell, with the atoms held. Those are the states that were stable in r²SCAN or might become so, and the hybrid hasn't tested any other charge. The valence-band top is the perfect cell's highest level, moved by r²SCAN's step from its k-point to the true top, and the gap of 1.3 eV is HSE06's by our DFT code. These values leave out spin–orbit coupling, which narrows the ground state's gap by 0.21 eV.", "As the Fermi level rises through the gap, the defect's charge goes from +1 to 0. (+1/0) is shallow: no deeper state of its electron was found, and a hydrogen-like model with a calculated band mass of 0.45 free-electron masses binds it by under 0.01 eV. No negative state was found to be stable in the gap.", "Counting from the valence-band top, the study from r²SCAN's energies, in the same gap, has (+1/0) shallow, under 0.01 eV from the conduction-band bottom by a hydrogen-like model.", "At a charge of +1, it has 4 S at 2.40 Å, where Cu had 4 S at 2.28 Å.", "This method can miss carriers that trap themselves on low-spin Co in its oxides, so it may miss one on Pt here, and a shallow level may in truth be deep. At a charge of −1 the extra electrons spread widely from each of the search's usual starting structures that settled in PBEsol, whose conduction band lies too low. So four distorted starting structures were relaxed again at a k-point where that band lies 0.25 eV higher. None gave a settled structure with those electrons localised in the gap. A DX centre isn't ruled out."]}, "run_times": {"this_property": ["Our DFT code, r²SCAN single point (24 atoms, 24 k-points): 28 s on 4 vCPUs (AMD EPYC).", "Our DFT code, HSE06 single point with band energies (24 atoms, 54 k-points, bands at 7 k-points): 7.6 min on 32 vCPUs (AMD EPYC).", "Our DFT code, r²SCAN single point with band energies (24 atoms, 48 k-points, bands at 4 k-points): 53 s on 4 vCPUs (AMD EPYC).", "Our DFT code, r²SCAN DFPT Γ-point phonons, permittivity and Born charges with their ground state (24 atoms, 96 k-points, 288-point k-mesh for the density and further k-points of its own for the field's response): 14 min on 16 vCPUs (AMD EPYC).", "pydefect, finite-size charge corrections, 10 runs: 2 to 3 s each on 4 vCPUs, summing to 25 s.", "Its runs, timed or not, include those on the perfect crystal, and the semilocal search for the defect's structures."]}}